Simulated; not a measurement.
{"formula": "Nb2Ru5B2Sb", "space_group": "P4/mbm", "property": "Mössbauer parameters", "of": {"nucleus": "99Ru"}, "method": {"name": "r²SCAN", "program": "dft", "known_error": "In our tests its isomer shifts missed 11 measured ones by 0.06 mm/s on average, of a range of 1.9."}, "notes": ["The parameters are for atoms at rest. Velocities are for the γ ray of 89.4 keV. The coupling is eQVzz, for the excited level's tabulated quadrupole moment Q of +231 mb (Stone, IAEA, INDC(NDS)-0833, 2021). A site's number counts its element's sites in the structure's order.", "The isomer shift is against Ru metal, from the density at the nucleus by a straight line that is fitted to the measured shifts of 11 sites. Four of those are complex ions, which we calculated in salts of our own choice. We haven't compared this nucleus's calculated couplings with measured ones.", "Spin–orbit coupling is left out, which can move the gradients at and beside Sb. In our tests it moved some heavy elements' by next to nothing, and Bi's in Bi₂Se₃ by over half."], "values": {"sites": {"Ru1": {"isomer_shift_mm_per_s": -0.11, "quadrupole_coupling_mm_per_s": 0.45, "Vzz_1e21_V_per_m2": 5.77, "asymmetry": 0.26, "Vzz_axis": "along c"}, "Ru2": {"isomer_shift_mm_per_s": -0.34, "quadrupole_coupling_mm_per_s": -0.13, "Vzz_1e21_V_per_m2": -1.74, "asymmetry": 0.44, "Vzz_axis": "at right angles to c"}}, "mean_isomer_shift_mm_per_s": -0.29}, "structure": {"cell": {"a": 9.452, "c": 2.986}, "sites": [["Nb", "4g", 0.1756, 0.6756, 0], ["Ru", "2c", 0, 0.5, 0.5], ["Ru", "8j", 0.0703, 0.2199, 0.5], ["B", "4g", 0.3788, 0.8788, 0], ["Sb", "2a", 0, 0, 0]], "relaxed_in": "r²SCAN", "starting_structure": "a guess, made by putting other elements into another crystal's structure, and relaxing or resizing it with learned potentials"}, "ground_state": {"method": "r²SCAN", "program": "dft", "energy_above_hull_meV_per_atom": 0, "magnetic_order": "none"}, "notes_on_the_results": {"notes": ["By Löwdin's projections, Ru1's d orbitals hold 7.21 electrons, and dxy + dx²−y² − (dxz + dyz)/2 − dz² is +0.08, with z along the axis of Vzz; Ru2's d orbitals hold 7.40 electrons, and dxy + dx²−y² − (dxz + dyz)/2 − dz² is −0.06, with z along the axis of Vzz. These counts move charge from anions to cations, so they compare only between sites with like neighbours, and to about 0.03 electron. A positive imbalance makes Vzz more positive, but uneven p orbitals, which aren't counted, often outweigh it."]}, "run_times": {"this_property": ["r²SCAN single point with electric field gradients, 2 runs (20 atoms): 18 s (700 k-points) and 19 s (324 k-points) on 16 vCPUs.", "r²SCAN single point (20 atoms, 324 k-points): 18 s on 16 vCPUs (AMD EPYC).", "Together these used 15 vCPU-minutes."]}}